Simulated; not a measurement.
{"formula": "NbVNiRh", "space_group": "Pmmm", "property": "optical response and colour of a metal", "method": {"name": "r²SCAN", "program": "dft", "known_error": "In our tests on 21 metals, its reflectance near 633 nm missed the measured one by 4 percentage points in the median, but by 19 to 28 in copper, TiN and AuAl₂, and in an earlier test by 38 in VN."}, "notes": ["The spectrum is that of independent particles, without local fields or spin–orbit coupling. The free electrons' damping isn't calculated, but taken as 0.1 eV. The transitions between bands are smeared by 0.1 eV, and their lifetimes, which would smooth peaks and dips, are left out.", "A reflectance is a flat surface's at normal incidence, and the colour is that of its mirror reflection in daylight. They and ε are means over polarisations. The film is free-standing and has that mean ε, and the sunlight is AM1.5G. The sphere is far smaller than the wavelength, and a value for a range is a mean over photon energy. The dip is the lowest clear local minimum from 390 to 750 nm, and its place is only rough.", "These are the figures of the magnetic order that is given, and can change much with that order. The plasma energy and colour can be far off if the moments are false.", "The lowest plasmon is taken as the first energy at which ε₁ rises through zero with an ε₂ under 2, or under 5 if that zero is sharp. The strongest peak of energy loss can lie far higher. Over 8 eV ε₁ often grazes zero, so the plasmon can be many eV wide, and another zero could have counted. Its energy hasn't been tested against measurement.", "The remaining notes are on the crystal's structure and ground state.", "r²SCAN can give a metal moments that are too large, or that the real one lacks, and can choose the wrong order."], "values": {"unscreened_plasma_energy_of_free_electrons_eV": 4.89, "least_unscreened_plasma_energy_over_polarisations_eV": 4.58, "polarisation_of_plasmon_and_onset": "along b", "lowest_plasmon_eV": 9.16, "interband_onset_eV": null, "reflectance_percent": {"450 nm": 58, "550 nm": 59, "633 nm": 63, "650 nm": 64}, "permittivity_at_633_nm": {"ε1": -5.5, "ε2": 30}, "dip_in_reflectance": {"wavelength_nm": 400, "reflectance_percent": 56}, "interband_ε2": {"0.5 eV": 77, "0.75 eV": 66, "1 eV": 53, "1.25 eV": 45, "1.5 eV": 42, "2 eV": 29, "3 eV": 21, "5 eV": 11}, "plasmonic_quality_−ε1/ε2_at_633_nm": 0.19, "colour_CIELAB": {"L*": 82, "a*": 3, "b*": 2, "C*": 3}, "sunlight_absorbed_by_an_opaque_piece_percent": 35, "daylight_through_a_10_nm_film_percent": 16, "width_of_hyperbolic_range_eV": 0.0, "absorption_of_a_small_sphere_in_water_um2_per_um3": {"400 to 700 nm": 11, "700 to 1350 nm": 3.4}, "mean_interband_ε2_from_800_to_2500_nm": 55}, "structure": {"cell": {"a": 3.808, "b": 3.794, "c": 3.816}, "sites": [["Nb", "1a", 0, 0, 0], ["V", "1d", 0.5, 0, 0.5], ["Ni", "1f", 0.5, 0.5, 0], ["Rh", "1g", 0, 0.5, 0.5]], "relaxed_in": "r²SCAN", "starting_structure": "a calculated one from the Alexandria database"}, "ground_state": {"method": "r²SCAN", "program": "dft", "energy_above_hull_meV_per_atom": 71, "magnetic_order": "antiferromagnetic"}, "notes_on_the_results": {"notes": ["The free electrons' plasma energy is 4.89 eV (4.6 along a, 5.4 along b and 4.6 along c). The plasmon is given for light polarised along b, where the crystal conducts best. That polarisation's ε₁ first rises through zero at 1.29 eV, but with an ε₂ of 28 that is too damped to count as a plasmon. The lowest zero that is sharp, or has little loss, is the plasmon at 9.16 eV.", "For light polarised along b, the ε₂ of the transitions between bands is already over 1 at 0.3 eV, the lowest energy that is looked at, so no onset is given. A clear window, in which it stays under 1 just above the plasmon, is looked for only where the plasmon lies under 5 eV.", "At 633 nm, depending on the polarisation, it reflects 65% along a, 60% along b and 65% along c, a contrast of 6 points by the unrounded values.", "The absorption of a small sphere of it in water has no strong, clear peak between 0.5 and 5 eV, but rises to 42 μm² per μm³ by 5 eV. The sphere's plasmon needs ε₁ near −3.5 and a small ε₂.", "From 2.23 eV to 3.48 eV, ε₁ is negative for one polarisation and positive for another, and that is the widest of several such stretches. But to count as hyperbolic it has to be larger in size than ε₂ in both, and no such range is 0.05 eV wide. Within that stretch it comes nearest at 2.44 eV, where ε is −0.42 + 23i along a, 3.3 + 21i along b and −6.3 + 26i along c."]}, "run_times": {"this_property": ["r²SCAN single point with independent-particle optics (8 atoms, 1,872 k-points, 468-point k-mesh for the optics, 138 bands, k·p interpolation between the k-points, spin-polarised): 2.2 min on 16 vCPUs (Intel Xeon)."]}}